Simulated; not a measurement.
{"film": "amorphous InGaZnO₄ of low density (5.24 g/cm³)", "defect": "none", "method": "Plane-wave PAW DFT in VASP 6.6.1, with the potentials In_d, Ga_d_GW, Zn, O and H, at 450 eV, in a periodic amorphous cell of about 72 metal atoms, made self-consistent at the one k-point (¼, ¼, ¼). Each run begins with a rough one in PBEsol, which in a charged cell gives a BRMIX warning, as it starts from neutral atoms. Every run is a single point at a structure that r²SCAN relaxed in our DFT code, in a cell that a learned potential had quenched. r²SCAN and LAK are meta-GGAs, and HSE06 is a screened hybrid. A quadrupole coupling, as NMR sees it, is C_Q = eQV_zz/h, where V_zz is the largest principal value in size of the electric field gradient at the nucleus, with the atoms at rest and no spin. η is that tensor's asymmetry, from 0 to 1, and near 1 the sign of C_Q means little. Q is 2.85783 for ²H, −25.58 for ¹⁷O, 772 for ¹¹⁵In, 107 for ⁷¹Ga and 122 for ⁶⁷Zn, in mb (Pyykkö, Mol. Phys. 116, 1328, 2018), the last good to 8%. The cores are frozen, so their polarisation is left out. Semicore r²SCAN frees the s and p shells under the metals' d shells, with their _sv_GW potentials at 520 eV. In, Ga and Zn count as bonded to O within 2.65, 2.35 and 2.5 Å, and to H within 2.45, 2.2 and 2.25, and H to O within 1.3.", "film's_making": "The film is modelled by 8 cubic, periodic and stoichiometric cells of 168 atoms, with no surface and no hydrogen of their own. A learned potential cooled each from a melt, at 10 K/ps from 1,900 to 700 K, in a swollen box that it then released, which left it less dense, with wider voids. r²SCAN relaxed the cells to zero pressure, though a cube keeps a shear stress of about 1 GPa, and aged them: it put a vacancy (neutral, and +2) or a proton at each O, or a hydride beside each metal atom, relaxed, undid that and relaxed again, and kept any form that was over 0.04 eV lower with no O–O or metal–metal bond. A wider search can still find lower ones. A sputtered or ALD film isn't made so, and its structure may differ.", "known_errors": "Against PySCF's r²SCAN with all electrons in 11 small molecules, the gradients at In, Ga and Zn were on average 10 to 12% too small with the usual potentials, and 2 to 4% with semicore ones, which free the next s and p shells. With either they were about 4% too small at O, and 3% too large at H. In four cells of amorphous InGaZnO₄, semicore potentials raised In's by 10%, Ga's by 9% and Zn's by 4%. No value here is corrected for that. In five defects' cells with the usual potentials, a cutoff of 600 eV or four k-points moved an element's in r²SCAN by under 1% on average. No larger cell was tried, and no second code has repeated a film.", "lab_check": "Against seven measured couplings of Zn, Ga and O in crystalline oxides and hydroxides, r²SCAN's median miss was 20%, which misses our bar of 15%, LAK's 20% and HSE06's 18%. r²SCAN's were 20 to 26% too small at three Ga, 43% at the one Zn, and up to 17% too large at three O. With semicore potentials, which we tried afterwards, its median miss was 18%. We found none at In or H, or in a film.", "series": "Quadrupole couplings: perfect cells of amorphous InGaZnO₄ of low density (5.24 g/cm³)", "cell": {"name": "cell 1", "atoms": "In24 Ga24 Zn24 O96", "side_Å": 13.43, "film's_density_g/cm³": 5.24}, "¹¹⁵In": {"columns": "the atom (and its neighbours), its shortest and longest bonds in Å, C_Q in MHz in r²SCAN, LAK, HSE06 and semicore r²SCAN, and η in r²SCAN", "rows": ["0 (6 O) 2.11 2.37 -143 -140 -152 -162 0.71", "1 (4 O) 2.04 2.12 -225 -223 -239 -236 0.24", "2 (5 O) 2.10 2.25 227 223 242 261 0.51", "3 (5 O) 2.00 2.33 350 344 369 376 0.49", "4 (5 O) 2.02 2.57 263 257 276 285 0.70", "5 (5 O) 2.05 2.22 -170 -170 -180 -189 0.53", "6 (5 O) 2.07 2.21 278 273 296 310 0.82", "7 (5 O) 2.05 2.33 277 272 289 315 0.86", "8 (6 O) 2.08 2.63 207 206 219 220 0.96", "9 (5 O) 2.03 2.29 -219 -215 -233 -243 0.09", "10 (6 O) 2.11 2.40 -106 -106 -110 -111 0.91", "11 (5 O) 2.05 2.23 204 202 214 220 0.75", "12 (5 O) 2.04 2.42 213 208 223 232 0.20", "13 (5 O) 2.06 2.26 259 256 273 276 0.82", "14 (4 O) 2.03 2.11 272 268 287 302 0.56", "15 (5 O) 2.08 2.17 -209 -206 -222 -224 0.78", "16 (6 O) 2.07 2.24 186 183 195 198 0.84", "17 (5 O) 2.06 2.45 -231 -229 -247 -248 0.90", "18 (5 O) 2.05 2.20 167 165 174 194 0.63", "19 (5 O) 2.06 2.15 219 216 233 243 0.48", "20 (5 O) 2.11 2.29 359 353 376 401 0.29", "21 (5 O) 2.05 2.20 -239 -236 -253 258 0.95", "22 (5 O) 2.06 2.23 200 199 211 232 0.46", "23 (5 O) 2.11 2.22 207 204 220 242 0.22"], "mean_size_of_C_Q_MHz": {"all": {"r²SCAN": 226, "LAK": 223, "HSE06": 239, "semicore r²SCAN": 249}, "the 18 with 5 O": {"r²SCAN": 238, "LAK": 235, "HSE06": 252, "semicore r²SCAN": 264}, "the 4 with 6 O": {"r²SCAN": 160, "LAK": 159, "HSE06": 169, "semicore r²SCAN": 173}}}, "⁷¹Ga": {"columns": "the atom (and its neighbours), its shortest and longest bonds in Å, C_Q in MHz in r²SCAN, LAK, HSE06 and semicore r²SCAN, and η in r²SCAN", "rows": ["24 (5 O) 1.88 2.09 26.0 26.2 27.2 28.5 0.93", "25 (4 O) 1.84 1.89 12.5 12.5 13.0 13.4 0.63", "26 (4 O) 1.83 1.90 14.1 14.1 14.7 15.3 0.60", "27 (4 O) 1.77 1.93 22.2 22.3 23.2 23.6 0.91", "28 (4 O) 1.82 1.95 22.8 23.0 23.7 25.0 0.22", "29 (4 O) 1.81 1.89 14.0 14.0 14.5 14.8 0.82", "30 (5 O) 1.84 2.21 -17.2 -17.3 -17.9 -18.9 0.74", "31 (4 O) 1.85 1.97 -22.0 -22.2 -22.9 -23.9 0.67", "32 (4 O) 1.85 1.88 4.8 4.7 4.9 5.1 0.67", "33 (4 O) 1.81 1.90 29.1 29.0 30.1 31.1 0.31", "34 (4 O) 1.82 1.90 -10.8 -10.9 -11.3 11.9 0.99", "35 (4 O) 1.81 1.89 19.5 19.5 -20.3 -21.5 0.98", "36 (4 O) 1.83 1.91 -11.2 -11.3 -11.9 -12.4 0.83", "37 (4 O) 1.80 1.87 -14.0 -14.0 -14.7 -14.2 0.54", "38 (4 O) 1.82 1.91 20.7 20.7 21.2 22.6 0.25", "39 (4 O) 1.81 1.89 -15.3 -15.4 -15.9 -16.2 0.71", "40 (4 O) 1.82 1.89 16.3 16.3 16.9 18.0 0.83", "41 (4 O) 1.81 1.85 13.3 13.5 13.8 15.0 0.39", "42 (5 O) 1.85 2.05 8.4 8.4 -8.7 9.2 0.98", "43 (4 O) 1.80 1.90 19.8 20.0 -20.4 -21.1 1.00", "44 (4 O) 1.80 1.94 18.8 18.8 19.5 20.3 0.46", "45 (4 O) 1.82 1.87 12.7 12.7 13.3 13.9 0.79", "46 (4 O) 1.82 1.85 12.2 12.1 12.4 13.7 0.57", "47 (5 O) 1.87 1.97 10.2 10.3 10.3 10.9 0.75"], "mean_size_of_C_Q_MHz": {"all": {"r²SCAN": 16.2, "LAK": 16.2, "HSE06": 16.8, "semicore r²SCAN": 17.5}, "the 20 with 4 O": {"r²SCAN": 16.3, "LAK": 16.3, "HSE06": 16.9, "semicore r²SCAN": 17.6}, "the 4 with 5 O": {"r²SCAN": 15.5, "LAK": 15.5, "HSE06": 16.0, "semicore r²SCAN": 16.9}}}, "⁶⁷Zn": {"columns": "the atom (and its neighbours), its shortest and longest bonds in Å, C_Q in MHz in r²SCAN, LAK, HSE06 and semicore r²SCAN, and η in r²SCAN", "rows": ["48 (4 O) 1.93 1.99 11.3 11.6 11.3 11.7 0.79", "49 (4 O) 1.89 2.05 17.6 18.0 18.0 17.5 0.72", "50 (4 O) 1.91 2.09 -16.7 -16.8 -17.1 -16.7 0.86", "51 (4 O) 1.90 2.21 25.8 26.3 26.4 26.5 0.90", "52 (5 O) 1.91 2.21 -27.6 -28.2 -28.5 -28.3 0.86", "53 (4 O) 1.94 2.05 20.5 20.9 20.8 21.1 0.53", "54 (4 O) 1.88 1.99 -21.9 -21.9 -23.1 -21.9 0.81", "55 (4 O) 1.86 2.39 41.1 41.5 41.9 42.1 0.64", "56 (4 O) 1.89 2.05 23.0 23.5 23.4 23.5 0.36", "57 (4 O) 1.92 2.01 20.3 20.8 21.0 20.1 0.96", "58 (4 O) 1.95 2.07 16.1 16.4 -16.4 -17.0 0.99", "59 (4 O) 1.91 2.08 24.5 24.9 25.1 25.4 0.27", "60 (4 O) 1.87 2.24 29.8 30.3 30.3 31.5 0.83", "61 (4 O) 1.95 2.08 -19.5 -19.9 -20.4 -21.3 0.39", "62 (3 O) 1.86 1.93 50.1 50.9 50.9 52.5 0.44", "63 (4 O) 1.90 2.05 25.3 25.8 25.8 26.1 0.68", "64 (5 O) 1.96 2.27 -10.8 -11.0 -11.2 -11.2 0.86", "65 (4 O) 1.88 2.00 -16.1 -16.3 -16.8 -15.1 0.24", "66 (4 O) 1.91 2.04 36.0 36.5 36.4 37.6 0.66", "67 (3 O) 1.86 2.01 46.6 47.0 47.4 48.1 0.79", "68 (4 O) 1.89 2.10 -25.7 -26.0 -27.1 -27.8 0.62", "69 (3 O) 1.85 1.91 52.5 53.5 53.4 54.0 0.17", "70 (4 O) 1.88 2.02 -18.9 -19.0 -19.7 -19.6 0.13", "71 (4 O) 1.92 2.09 30.6 31.1 31.1 31.2 0.47"], "mean_size_of_C_Q_MHz": {"all": {"r²SCAN": 26.2, "LAK": 26.6, "HSE06": 26.8, "semicore r²SCAN": 27.0}, "the 3 with 3 O": {"r²SCAN": 49.7, "LAK": 50.5, "HSE06": 50.6, "semicore r²SCAN": 51.5}, "the 19 with 4 O": {"r²SCAN": 23.2, "LAK": 23.5, "HSE06": 23.8, "semicore r²SCAN": 23.9}}}, "¹⁷O": {"columns": "the atom (and its neighbours), its shortest and longest bonds in Å, C_Q in MHz in r²SCAN, LAK, HSE06 and semicore r²SCAN, and η in r²SCAN", "rows": ["72 (In3Zn) 1.93 2.45 3.68 3.50 3.77 3.66 0.44", "73 (In3Ga) 1.97 2.20 -3.14 -3.04 -3.20 -3.14 0.42", "74 (InGa2) 1.84 2.11 5.10 4.76 5.31 5.10 0.66", "75 (Ga3) 1.83 1.95 4.19 3.98 4.33 4.21 0.73", "76 (Ga2Zn) 1.86 1.97 5.25 4.93 5.39 5.26 0.63", "77 (In2GaZn) 1.89 2.21 2.17 2.10 2.26 2.18 0.89", "78 (InGa2Zn) 1.91 2.21 3.92 3.67 4.10 3.90 0.51", "79 (InGa2) 1.88 2.23 4.60 4.21 4.84 4.60 0.63", "80 (InGaZn) 1.87 2.10 4.90 4.49 5.06 4.90 0.52", "81 (InGa2Zn) 1.93 2.19 -1.79 -1.71 -1.83 -1.77 0.68", "82 (Ga2Zn) 1.84 1.93 4.66 4.15 4.84 4.65 0.70", "83 (GaZn2) 1.79 1.96 4.73 4.42 4.91 4.74 0.99", "84 (In2Zn) 1.95 2.19 4.80 4.34 5.05 4.80 0.39", "85 (InZn2) 1.91 2.05 -4.35 -4.02 -4.58 -4.35 0.96", "86 (Ga2Zn) 1.87 1.97 3.89 3.58 4.08 3.91 0.28", "87 (InGaZn) 1.81 2.08 -4.70 -4.37 -4.92 -4.71 0.85", "88 (InGaZn) 1.85 2.14 3.74 3.47 3.94 3.74 0.53", "89 (In2Zn2) 1.99 2.26 -1.62 -1.46 -1.68 -1.62 0.66", "90 (In2Ga) 1.83 2.11 5.94 5.52 6.14 5.94 0.14", "91 (In2Zn) 1.88 2.12 3.95 3.61 4.23 3.95 0.43", "92 (GaZn3) 1.88 2.04 1.92 1.89 1.95 1.92 0.94", "93 (InGaZn2) 1.84 2.57 2.39 2.20 2.47 2.40 0.34", "94 (Ga2Zn) 1.81 2.09 5.39 4.92 5.61 5.38 0.66", "95 (In2Ga) 1.80 2.11 5.24 4.71 5.49 5.21 0.40", "96 (InGaZn) 1.82 2.12 5.92 5.38 6.17 5.91 0.57", "97 (In2Zn) 1.86 2.06 3.05 2.75 3.16 3.04 0.47", "98 (Ga2Zn) 1.83 1.96 5.13 4.69 5.33 5.14 0.71", "99 (In3) 2.07 2.12 4.71 4.17 5.05 4.71 0.55", "100 (In2Zn2) 2.01 2.25 -3.23 -2.99 -3.41 -3.21 0.69", "101 (In2Ga) 1.84 2.14 4.53 4.09 4.79 4.52 0.90", "102 (InZn3) 1.93 2.21 1.98 1.96 2.02 1.98 0.56", "103 (InGa2) 1.80 2.13 4.62 4.27 4.84 4.64 0.66", "104 (In2Ga) 1.83 2.13 4.24 3.82 4.48 4.25 0.86", "105 (InGa2) 1.84 2.11 -4.99 -4.69 -5.14 -5.01 0.70", "106 (InGaZn2) 1.88 2.29 1.86 1.60 2.04 1.87 0.69", "107 (In2Ga) 1.89 2.22 5.34 5.01 5.53 5.33 0.25", "108 (InGaZn) 1.85 2.21 4.99 4.39 5.17 4.97 0.42", "109 (InGaZn) 1.86 2.11 4.78 4.37 5.00 4.76 0.79", "110 (InGaZn) 1.82 2.11 4.59 4.16 4.86 4.60 0.11", "111 (In2Zn) 1.96 2.12 4.85 4.46 5.14 4.83 0.50", "112 (InGaZn2) 1.94 2.22 2.59 2.52 2.64 2.59 0.90", "113 (GaZn2) 1.84 2.09 3.87 3.60 4.00 3.87 0.17", "114 (InGaZn2) 1.87 2.29 1.97 1.97 2.07 1.98 0.22", "115 (InGaZn) 1.82 2.06 5.42 5.02 5.63 5.42 0.61", "116 (InGaZn) 1.82 2.17 4.84 4.50 5.03 4.84 0.63", "117 (InGaZn2) 1.85 2.11 3.03 2.90 3.12 3.03 0.58", "118 (In2GaZn) 2.08 2.33 -3.18 -3.00 -3.33 -3.15 0.56", "119 (InGaZn) 1.84 2.12 4.18 -3.91 4.33 4.18 0.98", "120 (InGaZn) 1.85 2.03 5.85 5.30 6.11 5.85 0.44", "121 (In2Zn) 1.92 2.05 -5.28 -4.85 -5.60 -5.25 0.94", "122 (InGaZn2) 1.89 2.21 1.75 1.57 1.89 1.75 0.90", "123 (Ga2Zn) 1.81 1.95 5.18 4.79 5.37 5.20 0.21", "124 (In2Ga) 1.84 2.12 4.47 4.07 4.73 4.46 0.11", "125 (GaZn2) 1.81 1.93 5.86 5.53 5.99 5.85 0.50", "126 (In2Ga) 1.83 2.13 4.71 4.15 5.02 4.72 0.34", "127 (In2Ga) 1.89 2.40 -2.93 -2.84 -3.00 -2.93 0.62", "128 (GaZn2) 1.82 1.88 4.76 4.27 4.98 4.75 0.14", "129 (In2Ga2) 1.90 2.21 -2.19 -2.13 -2.21 -2.19 0.89", "130 (In2GaZn) 1.93 2.39 2.63 2.40 2.82 2.63 0.61", "131 (In2Ga2) 1.86 2.33 -4.02 -3.78 -4.10 -4.02 0.66", "132 (InGaZn) 1.81 2.10 5.23 4.88 5.45 5.22 0.30", "133 (InGaZn) 1.81 2.20 3.36 3.08 3.52 3.36 0.68", "134 (In3Zn) 1.98 2.23 -2.34 -2.15 -2.53 -2.32 0.61", "135 (In3Zn) 2.01 2.29 2.05 1.91 2.11 2.03 0.47", "136 (InGa2Zn) 1.81 2.63 2.96 2.80 -3.07 2.97 0.98", "137 (InGa2) 1.87 2.23 5.55 5.18 5.72 5.57 0.80", "138 (InGa2Zn) 1.90 2.37 3.73 3.51 3.83 3.74 0.35", "139 (InGaZn) 1.81 2.07 4.75 4.37 4.90 4.76 0.42", "140 (In2Ga) 1.89 2.14 4.84 4.38 5.11 4.84 0.37", "141 (InGaZn) 1.88 2.22 -5.33 -5.01 -5.49 -5.34 0.90", "142 (InZn2) 1.87 2.09 5.44 4.87 5.65 5.42 0.67", "143 (InGaZn) 1.83 2.10 5.52 5.05 5.68 5.51 0.37", "144 (InZn3) 2.05 2.07 2.63 2.47 2.76 2.61 0.54", "145 (InZn3) 1.88 2.17 1.40 1.34 1.46 1.40 0.24", "146 (InGaZn) 1.84 2.11 4.79 4.44 5.00 4.79 0.08", "147 (InGaZn) 1.87 2.07 -4.39 -4.10 -4.62 -4.39 0.94", "148 (In2Zn2) 1.92 2.42 -3.23 -2.89 -3.40 -3.20 0.86", "149 (Ga3) 1.85 1.91 4.99 4.55 5.24 5.00 0.65", "150 (InGa2) 1.82 2.14 5.13 4.79 5.29 5.13 0.67", "151 (InGaZn2) 1.98 2.27 -4.29 -4.07 -4.50 -4.26 0.43", "152 (InGaZn) 1.83 2.08 5.07 4.54 5.34 5.04 0.53", "153 (InGa2) 1.85 2.20 5.49 5.10 5.73 5.50 0.40", "154 (In2Ga) 1.83 2.15 5.05 4.54 5.34 5.04 0.29", "155 (In2Zn) 1.95 2.07 5.07 4.66 5.29 5.06 0.42", "156 (In2Ga) 1.83 2.19 5.05 4.54 5.28 5.04 0.55", "157 (InGaZn) 1.87 2.12 4.73 4.28 4.98 4.74 0.15", "158 (In2GaZn) 1.90 2.12 -2.89 -2.76 -3.00 -2.88 0.64", "159 (In3) 2.00 2.15 -4.83 -4.34 -5.15 -4.81 0.69", "160 (Ga2Zn) 1.77 1.94 4.80 4.37 4.99 4.82 0.57", "161 (InGaZn) 1.82 2.11 4.73 4.31 5.00 4.73 0.17", "162 (InGaZn2) 1.94 2.16 2.80 2.61 2.93 2.80 0.95", "163 (InGa2) 1.86 2.11 5.33 4.90 5.55 5.32 0.36", "164 (In2Ga) 1.85 2.17 3.77 3.45 3.97 3.76 0.55", "165 (InZn2) 1.85 2.12 4.54 3.97 4.76 4.55 0.55", "166 (In2Zn) 1.99 2.05 4.97 4.39 5.25 4.96 0.58", "167 (InGaZn) 1.91 2.17 4.67 4.42 4.84 4.65 0.63"], "mean_size_of_C_Q_MHz": {"all": {"r²SCAN": 4.16, "LAK": 3.83, "HSE06": 4.34, "semicore r²SCAN": 4.16}, "the 67 with 3 metals": {"r²SCAN": 4.8, "LAK": 4.4, "HSE06": 5.02, "semicore r²SCAN": 4.8}, "the 29 with 4 metals": {"r²SCAN": 2.67, "LAK": 2.51, "HSE06": 2.78, "semicore r²SCAN": 2.66}}}, "run_times": ["r²SCAN ground state, with core levels and field gradients, in VASP (168 atoms): 1,159 s on 16 vCPUs (AMD EPYC).", "LAK ground state, with core levels and field gradients, in VASP (168 atoms): 1,158 s on 16 vCPUs (AMD EPYC).", "HSE06 ground state, with core levels and field gradients, in VASP (168 atoms): 3,236 s on 16 vCPUs (AMD EPYC).", "semicore r²SCAN ground state, with core levels and field gradients, in VASP (168 atoms): 2,287 s on 16 vCPUs (Intel Xeon)."]}